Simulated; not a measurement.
{"property": "core-level binding energies and their shifts (XPS)", "surface": "bare Rh(111)", "species": "AcOH (acetic acid), adsorbed whole. 1 of its O is bonded to 1 Rh of the surface.", "structure_from": "r²SCAN+rVV10 in our DFT code relaxed it, after a search with a learned potential. It's the lowest structure found in which the adsorbate stays whole, and its reactions, which may lead lower, weren't searched for. In that functional it lies at -1.01 eV from the clean slab and the free adsorbate.", "series": ["Core levels after adsorption of the carboxylic acids, RCOOH, on bare Rh(111), changing the group R", "Core levels after adsorption of AcOH on the close-packed faces of bare metals, changing the metal"], "slab": "The slab was cut from the bulk crystal, with 4 atomic layers. The lowest 2 are held at the bulk's places. Here its cell has 64 Rh, 2 C, 2 O and 4 H in all, on 0.99 nm², which makes 1.01 of the added species per nm².", "definition": "A binding energy is the energy that takes one electron out of that atom's core shell, with the other electrons relaxed and the nuclei held, as in the main line of an X-ray photoelectron spectrum (XPS). It counts from the Fermi level. For a shift from a gas, the clean face's work function is added. A shift is this line less the other, so that a positive one is a higher binding energy. Its initial-state part is the change in the depth of the shell's Kohn–Sham level without a hole, and its final-state part is the rest, which is negative where the hole is better screened. Satellites, multiplets and vibrations are left out.", "method": "Plane-wave PAW DFT in VASP 6.6.1, in r²SCAN, RPBE and PBEsol, all on that one structure, with a cutoff of 450 eV, real-space projectors, Gaussian smearing of 0.15 eV, a Γ-centred 3×3 mesh, and the Coulomb kernel cut off across the vacuum. The PAW files are Rh, C, O and H. Each energy is the difference of two self-consistent total energies, with and without the hole (ΔSCF). The hole is spherical and has no spin, and the rest of the core is frozen. The runs have no spin. The electron goes to the Fermi level. Our own classical correction, for a charge and its mirror image with the calculated dipole, takes out the repulsion of the hole's periodic images. Charges are Bader's, from critic2, and count the hole's own. They're only a rough guide to a shift, since a hole makes its atom's basin swell, and the border between two atoms of one element moves easily. So a species' gain of Bader electrons overstates what the hole draws from the slab, most of all where its atom is bonded to the surface. A bond here is a distance within about 0.4 Å of the sum of two covalent radii.", "scale": "The calculation gives only differences, so each functional is made to match one measured line of each element, which no shift depends on: O 1s at 539.9 eV in H2O gas (as given by Ozaki et al., 2016); C 1s at 290.84 eV in CH4 gas (as given by Wang and Chong, 2025); Rh 3d5/2 at 307.2 eV from the Fermi level in rhodium (as given by the X-Ray Data Booklet).", "known_errors": "Our lab check was on faces of metals, clean and with atoms or small molecules. r²SCAN missed 19 measured shifts of the substrate's own top atoms by 0.07 eV on average, or 20% of their mean size (RPBE by 0.06 eV and PBEsol by 0.06 eV), and by 0.1 at most, and had the right sign in 15 of the 15 of 0.2 eV or more. It missed 34 binding energies by 0.20 eV on average, or 0.05% (RPBE by 0.26 eV and PBEsol by 0.27 eV), and by 0.7 at most. In a change of those from one species or surface to another it missed by 0.29 eV, or 23% of the changes' mean size. That met our own marks. On the molecules by which we chose the PAW files, r²SCAN's shifts differed on average from those of all-electron PySCF, whose whole core relaxes, by 0.03 eV for O (2%; 8 molecules; 0.05 eV in the final-state part alone) and 0.05 eV for C (1%; 10 molecules; 0.03 eV in the final-state part alone). No all-electron calculation has tested the frozen core of Rh. In tests on Al, Cu or Ru, a line moved by 0.02 eV on average and 0.07 at most with the holes twice as far apart, at the same coverage (6 holes, in PBEsol); by 0.01 eV on average and 0.02 at most with a finer k-mesh (6 holes, in PBEsol); by 0.04 eV on average and 0.14 at most with a cutoff of 600 eV and exact projectors (6 holes, in r²SCAN). At the top of a tall species the holes' distance moved one by 0.11 eV. No thicker slab of a metal was tested. No shift of a surface species from a free molecule was checked against measurements, and such a one also has the error of the face's vacuum level. The lines are for this coverage, and include the field of the species in the other cells. In three PBEsol tests outside metals, a quarter of the coverage moved a line by 0.14 to 0.37 eV, or 14 to 27% of the species' change to the vacuum level. A line also depends on its structure: bonds 0.02 Å shorter moved one molecule's Hf 4f by 0.22 eV.", "substrate": {"about": "Its own lines are of a hole in a supercell of 64 atoms of the bulk crystal, at the slab's calculated lattice. The scales' crystals have lattices of their own, so even a pure metal's line can differ a little from the one that sets its scale.", "binding_energy_eV": {"Rh 3d5/2": {"r²SCAN": 307.22, "RPBE": 307.22, "PBEsol": 307.22}}, "clean_face's_work_function_eV": {"r²SCAN": 5.14, "RPBE": 4.97, "PBEsol": 5.29}, "work_function_with_the_species_in_r²SCAN_eV": 4.15}, "lines": [{"line": "O 1s", "atom": "O1", "which_is": "O in AcOH, bonded to C, and to Rh of the surface", "atoms_like_it_with_itself": 1, "bond_lengths_ang": {"C": [1.24], "surface Rh": [2.12]}, "height_over_the_clean_face's_outermost_heavy_atom_ang": 2.2, "binding_energy_eV": {"r²SCAN": 532.18, "RPBE": 532.05, "PBEsol": 532.13}, "shifts": [{"from": "free AcOH's O bonded to C", "eV": {"r²SCAN": -0.87, "RPBE": -1.07, "PBEsol": -0.84}, "initial-state_part_in_r²SCAN_eV": 2.2, "final-state_part_in_r²SCAN_eV": -3.07}], "in_r²SCAN": {"bader_charge_without_and_with_the_hole_e": [-1.17, -0.73], "species'_gain_of_bader_electrons_with_the_hole": 0.56, "correction_for_the_hole's_images_already_included_eV": -0.02}}, {"line": "C 1s", "atom": "C2", "which_is": "C in AcOH, bonded to 2 O and C", "atoms_like_it_with_itself": 1, "bond_lengths_ang": {"O": [1.24, 1.31], "C": [1.49]}, "height_over_the_clean_face's_outermost_heavy_atom_ang": 3.1, "binding_energy_eV": {"r²SCAN": 287.71, "RPBE": 287.45, "PBEsol": 287.57}, "shifts": [{"from": "free AcOH's C bonded to 2 O and C", "eV": {"r²SCAN": -2.42, "RPBE": -2.54, "PBEsol": -2.31}, "initial-state_part_in_r²SCAN_eV": 1.58, "final-state_part_in_r²SCAN_eV": -4.0}], "in_r²SCAN": {"bader_charge_without_and_with_the_hole_e": [1.58, 0.36], "species'_gain_of_bader_electrons_with_the_hole": 0.9, "correction_for_the_hole's_images_already_included_eV": -0.01}}, {"line": "O 1s", "atom": "O3", "which_is": "O in AcOH, bonded to H and C", "atoms_like_it_with_itself": 1, "bond_lengths_ang": {"H": [1.01], "C": [1.31]}, "height_over_the_clean_face's_outermost_heavy_atom_ang": 3.0, "binding_energy_eV": {"r²SCAN": 533.15, "RPBE": 533.04, "PBEsol": 533.0}, "shifts": [{"from": "free AcOH's O bonded to H and C", "eV": {"r²SCAN": -1.85, "RPBE": -2.01, "PBEsol": -1.85}, "initial-state_part_in_r²SCAN_eV": 1.24, "final-state_part_in_r²SCAN_eV": -3.09}], "in_r²SCAN": {"bader_charge_without_and_with_the_hole_e": [-1.23, -0.78], "species'_gain_of_bader_electrons_with_the_hole": 0.59, "correction_for_the_hole's_images_already_included_eV": -0.04}}, {"line": "C 1s", "atom": "C4", "which_is": "C in AcOH, bonded to 3 H and C", "atoms_like_it_with_itself": 1, "bond_lengths_ang": {"H": [1.09, 1.09, 1.09], "C": [1.49]}, "height_over_the_clean_face's_outermost_heavy_atom_ang": 4.5, "doubt": "With a hole in every cell the work function is under 2 eV, so the species probably draws too many electrons. In one such test, putting the holes twice as far apart cut those by 30%, and the line by 0.11 eV. The hole draws much of an electron from the slab, although it lies over 4 Å above the surface. That state may be weak in a spectrum, whose main line would then lie higher.", "binding_energy_eV": {"r²SCAN": 285.93, "RPBE": 285.89, "PBEsol": 285.71}, "shifts": [{"from": "free AcOH's C bonded to 3 H and C", "eV": {"r²SCAN": -0.51, "RPBE": -0.64, "PBEsol": -0.56}, "initial-state_part_in_r²SCAN_eV": 1.15, "final-state_part_in_r²SCAN_eV": -1.66}], "in_r²SCAN": {"bader_charge_without_and_with_the_hole_e": [0.07, -1.1], "species'_gain_of_bader_electrons_with_the_hole": 0.5, "correction_for_the_hole's_images_already_included_eV": -0.26}}, {"line": "Rh 3d5/2", "atom": "Rh5", "which_is": "surface Rh bonded to 9 Rh, and to O of the species", "atoms_like_it_with_itself": 1, "bond_lengths_ang": {"Rh": "2.70 to 2.72", "species O": [2.12]}, "height_over_the_clean_face's_outermost_heavy_atom_ang": 0.1, "binding_energy_eV": {"r²SCAN": 307.1, "RPBE": 307.06, "PBEsol": 307.07}, "shifts": [{"from": "the substrate's own line", "eV": {"r²SCAN": -0.12, "RPBE": -0.16, "PBEsol": -0.14}, "initial-state_part_in_r²SCAN_eV": -0.21, "final-state_part_in_r²SCAN_eV": 0.09}], "in_r²SCAN": {"bader_charge_without_and_with_the_hole_e": [0.14, 0.01], "correction_for_the_hole's_images_already_included_eV": 0.0}}], "agreement_of_the_functionals": {"shifts_whose_sign_they_agree_on": 5, "shifts_whose_sign_they_disagree_on": 0, "their_mean_span": "0.16 eV, or 13% of the shifts' mean size"}, "clean_face's_top_atoms'_binding_energies_in_r²SCAN_eV": ["Rh bonded to 9 Rh, 0.0 Å deep: 306.79", "Rh bonded to 12 Rh, 2.2 Å deep: 307.41"], "structure": {"about": "In Å, with z along the outward normal. The atoms with lines are numbered, and the rest of the species and the slab's nearest atoms follow.", "cell_ang": [[10.714, 0.0, 0.0], [-5.357, 9.279, 0.0], [0.0, 0.0, 22.0]], "atoms": ["O1 0.00 0.00 0.00", "C2 0.72 0.40 0.92", "O3 1.85 1.04 0.76", "C4 0.34 0.16 2.35", "Rh5 0.27 0.15 -2.10", "H 1.15 -0.38 2.85", "H -0.59 -0.39 2.40", "H 0.24 1.12 2.85", "H 2.04 1.16 -0.22", "Rh 2.97 0.14 -2.21", "Rh 1.61 2.49 -2.21", "Rh -1.08 2.48 -2.21", "Rh 1.62 -2.19 -2.21", "Rh -2.43 0.15 -2.21", "Rh -1.08 -2.19 -2.21", "Rh 1.60 0.91 -4.33", "Rh -1.06 0.91 -4.34", "Rh 0.27 -1.39 -4.34", "Rh 4.29 2.47 -2.20"]}, "run_times": ["the ground state of a slab in VASP, in PBEsol and then RPBE and then r²SCAN (72 atoms): 1,874 s on 16 vCPUs (AMD EPYC).", "a core hole of a slab in VASP, in PBEsol and then RPBE and then r²SCAN, 5 runs (72 atoms): 2,099 to 3,380 s each on 16 vCPUs (AMD EPYC, Intel Xeon)."]}